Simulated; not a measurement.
{"formula": "Cu2NiSnSe4", "space_group": "C2", "property": "electric field gradients and quadrupole couplings", "method": {"name": "r²SCAN", "program": "our DFT code", "known_error": "In our tests on 74 crystals, none a known magnet or with a U, 83 quadrupole couplings lay typically 10% from the measured ones, but small ones can be far off, and in four salts with nearly degenerate d orbitals Fe's Mössbauer splittings were mostly 1.6 to 3 times too large."}, "notes": ["The gradients are for atoms at rest. Vzz is the tensor's principal value of largest size. A coupling is the size of eQVzz/h, for the isotope's tabulated quadrupole moment Q (Stone, IAEA, INDC(NDS)-0833, 2021). A site's number counts its element's sites in the structure's order.", "Spin–orbit coupling is left out, which can move the gradients at and beside Sn. In our tests it moved some heavy elements' by next to nothing, and Bi's in Bi₂Se₃ by over half.", "The gradient at Ni is less sure than the known error says. In our repeats of gradients over 0.3 × 10²¹ V/m² that passed our other checks, our DFT code's and VASP's sizes differed by over a quarter at 17 of 48 sites of Ni and 12 of 44 of Ir, against 4% of all others.", "The gradients are those of the magnetic state, whose order, uneven filling of the orbitals or slight distortion can give a site a gradient or an asymmetry that the structure's symmetry forbids. Where it makes a site's atoms differ, the largest is given. An NQR line leaves out the hyperfine field of that order, which would split it.", "The remaining notes are on the crystal's structure and ground state.", "Without a U, r²SCAN can turn an insulating sulfide or selenide with moments into a metal, as r²SCAN did GaV₄S₈ in our tests, though most such metals had no gap in HSE06 either.", "r²SCAN can give a metal moments that are too large, or that the real one lacks, and can choose the wrong order."], "caution": "Some of these results are doubtful; see the notes after them.", "values": {"sites": {"Cu": {"Vzz_1e21_V_per_m2": -1.4, "asymmetry": 0.42, "Vzz_axis": "at 42° to its shortest bond (to Se)", "isotope": "63Cu", "quadrupole_coupling_size_MHz": 7.45, "highest_NQR_line_MHz": 3.84}, "Ni": {"Vzz_1e21_V_per_m2": 5.85, "asymmetry": 0.43, "isotope": "61Ni", "quadrupole_coupling_size_MHz": 22.9, "highest_NQR_line_MHz": 11.8}, "Sn": {"Vzz_1e21_V_per_m2": 1.67, "asymmetry": 0.48}, "Se1": {"Vzz_1e21_V_per_m2": 25.2, "asymmetry": 0.37}, "Se2": {"Vzz_1e21_V_per_m2": 23.8, "asymmetry": 0.12}}}, "structure": {"cell": {"a": 12.477, "b": 5.533, "c": 5.7, "beta": 115.2}, "sites": [["Cu", "4c", 0.2465, 0, 0.2379], ["Ni", "2a", 0, 0.5356, 0], ["Sn", "2b", 0, 0.0153, 0.5], ["Se", "4c", 0.1283, 0.2744, 0.9033], ["Se", "4c", 0.136, 0.7326, 0.3815]], "relaxed_in": "r²SCAN", "starting_structure": "a calculated one from the Alexandria database"}, "ground_state": {"method": "r²SCAN", "program": "our DFT code", "energy_above_hull_meV_per_atom": 24, "magnetic_order": "antiferromagnetic"}, "notes_on_the_results": {"notes": ["By Löwdin's projections, Cu's d orbitals hold 9.77 electrons, and dxy + dx²−y² − (dxz + dyz)/2 − dz² is −0.03, with z along the axis of Vzz. These counts move charge from anions to cations, so they compare only between sites with like neighbours, and to about 0.03 electron. A positive imbalance makes Vzz more positive, but uneven p orbitals, which aren't counted, often outweigh it.", "At Ni, Sn, Se1 and Se2, a coarser mesh of k-points may change the gradient by up to a quarter, or by 0.04 × 10²¹ V/m² where it is small.", "The remaining notes are on the crystal's structure and ground state.", "The crystal's relaxation began in space group I-42m with 8 atoms in the primitive cell, and didn't keep that symmetry."]}, "run_times": {"this_property": ["Our DFT code, r²SCAN single point with electric field gradients, 2 runs (16 atoms, spin-polarised): 3.3 min (288 k-points) and 6.0 min (540 k-points) on 16 vCPUs (AMD EPYC).", "Our DFT code, r²SCAN single point (16 atoms, 512 k-points, spin-polarised): 6.1 min on 16 vCPUs (AMD EPYC).", "Together these used 4.1 vCPU-hours."]}}